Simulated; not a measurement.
{"formula": "HfTiMnCo", "space_group": "F-43m", "property": "plasma frequency and Fermi velocity", "method": {"name": "r²SCAN", "program": "The DFT code and BoltzTraP2 26.3.1", "known_error": "In our tests on 28 metals, its plasma frequencies missed the measured ones by 13% in the median and were mostly too high, most of all in the magnets Fe and FeSn, at 1.7 and 2.6 times the measured."}, "notes": ["BoltzTraP2 interpolated the bands from 432 irreducible k-points. The sums over the Fermi surface are at 300 K, without spin–orbit coupling. The plasma frequency is Drude's, unscreened. All electrons are taken to have one mean free path λ, which isn't calculated. Correlations that make electrons heavier are left out.", "These are the figures of the magnetic order that is given, and can change much with that order.", "The remaining notes are on the crystal's structure and ground state.", "r²SCAN puts the magnetic metals Cr, Fe and Co too low in energy beside many of their compounds, so one that has been made can seem unstable, most of all where that element is among its competing phases.", "r²SCAN can give a metal moments that are too large, or that the real one lacks, and can choose the wrong order."], "values": {"plasma_frequency_eV": 3.34, "rms_fermi_velocity_1e5_m_per_s": 4.36, "resistivity_times_mean_free_path_1e-16_ohm_m2": 20.4}, "structure": {"cell": {"a": 6.112}, "sites": [["Hf", "4a", 0, 0, 0], ["Ti", "4b", 0.5, 0.5, 0.5], ["Mn", "4c", 0.25, 0.25, 0.25], ["Co", "4d", 0.75, 0.75, 0.75]], "relaxed_in": "r²SCAN", "starting_structure": "a calculated one from the Alexandria database"}, "ground_state": {"method": "r²SCAN", "program": "dft", "energy_above_hull_meV_per_atom": 85, "magnetic_order": "antiferromagnetic"}, "notes_on_the_results": {"notes": ["On their own k-mesh, these sums have 0.32 states per eV and atom at the Fermi level."]}, "run_times": {"this_property": ["r²SCAN single point with band energies, 5 runs (8 atoms, 768 k-points, spin-polarised): from 14 s (bands at 75 k-points) to 68 s (bands at 320 k-points) on 16 vCPUs, summing to 3.2 min.", "BoltzTraP2, band interpolation and Boltzmann transport, 3 runs (8 atoms): from 5 s (12 bands, 75 irreducible k-points) to 6 s (14 bands, 432 irreducible k-points) on 4 vCPUs (Intel Xeon), summing to 17 s.", "Together these used 53 vCPU-minutes."]}}